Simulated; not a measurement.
{"reaction": "SnMe2F2 → SnMe2F + F", "what": "Loss of F from difluorodimethyltin as a radical, in the gas", "ligands": {"Me": "methyl"}, "about": "Each species is calculated as one uncharged molecule in vacuum, in its lowest form found, whatever its form in a real solid, liquid or vapour. Molecules are chosen to fill series, and some have never been made.", "series": ["Loss of F from MMe2F2 as a radical, in the gas", "Loss of X from SnMe2X2 as a radical, in the gas", "Loss of F from SnF2Z2 as a radical, in the gas", "Loss of F from SnFₙMe₄₋ₙ as a radical, in the gas"], "method": {"program": "The DFT code, in Gaussian basis sets, with all electrons and scalar relativity (X2C).", "structures": "Shapes, conformers and spins were searched with the learned potential OrbMol-v2. The lowest few of each spin were then relaxed in PBE0-D3(BJ), which also gave the harmonic vibrations. That used x2c-TZVPPall on C and H, and the energies' basis on other atoms.", "energies": "Single points on those structures, each with a search for lower electronic states, in x2c-TZVPPall (quadruple zeta from K on) with added diffuse functions, and with no counterpoise correction. Open shells are unrestricted, and so is a singlet where that lowers it. Each species has the spin that is lowest in ωB97M-V, which is the main method. ωB97M(2) is a double hybrid.", "CCSD(T)": "On restricted Hartree–Fock orbitals, in x2c-TZVPPall, plus MP2's change on going to x2c-QZVPPall with added diffuse functions. Hf to Hg instead have cc-pwCVTZ-PP and cc-pwCVQZ-PP, with core potentials. The valence is correlated, with any shells just under it, and the rest is frozen. It isn't extrapolated to a complete basis.", "thermal_terms": "An ideal gas at 1 bar, of rigid rotors with PBE0-D3(BJ)'s unscaled harmonic vibrations. The entropy of modes under about 100 cm⁻¹ is damped by Grimme's formula. Only one conformer counts, so entropies and free energies of floppy molecules are rough. All the methods share these terms, and the spin–orbit shift.", "charges_and_bond_orders": "Intrinsic charges and spin populations come from the DFT code's own form of intrinsic atomic orbitals, and bond orders are Wiberg–Mayer indices in similar orbitals.", "spin_orbit_coupling": "Its shift is that of self-consistent two-component PBE0, in a triple-zeta basis with spin–orbit core potentials on heavy atoms. A light degenerate radical has its first-order lowering instead, and a free F, Cl or Br atom has its hydride's shift plus that lowering (an atom's from the DFT code's built-in PBE atom)."}, "check_against_measurements": "On 36 measured main-group bond enthalpies (nearly all to H, halogens or alkyls, and none of them to Ga or In), ωB97M-V is off by a mean of 10 kJ/mol (3.1%), and passes the marks that were set beforehand. Its changes between like molecules are 18% off, and 40 of the 40 clear ones have the right sign. The other methods' mean errors are PBE0-D3(BJ) 4.7% on 39, r²SCAN-D4 5.4% on 39, ωB97M(2) 3.3%, CCSD(T) 3.3% on 38. Cases that the two ωB97M functionals were probably fitted to don't count for those.", "check_of_the_search": "Of 139 random reactions that were searched again, with 2.5 times the effort and other random starts, 0 of 263 species and 2 of 32 saddles came out over 4 kJ/mol lower. The largest fall in a barrier was 41 kJ/mol (13%). The reaction enthalpies moved by a mean of 0.1 kJ/mol (0.04%). That leaves out 1 whose repeat hadn't ended.", "products_less_reactants": {"enthalpy_at_298_K_kJ_per_mol": {"ωB97M-V": 506.4, "PBE0-D3(BJ)": 492.5, "r²SCAN-D4": 501.0, "ωB97M(2)": 508.8, "CCSD(T)": 508.2}, "agreement": "The 5 values agree on its sign. They span 16 kJ/mol, or 3% of ωB97M-V's.", "its_parts_kJ_per_mol": {"ωB97M-V electronic energy": 513.9, "spin–orbit shift": -2.1, "PBE0-D3(BJ) zero-point energy": -8.6, "heating to 298 K": 3.2}, "PBE0-D3(BJ)_entropy_at_298_K_J_per_mol_K": 143, "ωB97M-V_Gibbs_energy_at_1_bar_kJ_per_mol": {"298 K": 464, "500 K": 434, "700 K": 404}, "D3(BJ)_dispersion's_part_of_PBE0's_value_kJ_per_mol": 1.4}, "the_broken_bond_in_PBE0-D3(BJ)": {"ligand": "F", "distances_Å": {"Sn–F": 1.925}, "bond_order": 0.59, "relaxed_force_constant_N_per_m": 357, "ligand's_intrinsic_charge_e": -0.61, "ligand's_Bader_charge_e": -0.75, "electronic_energy_to_part_the_unrelaxed_fragments_kJ_per_mol": 516, "their_relaxation_afterwards_kJ_per_mol": {"the rest": -17, "the ligand": 0}}, "ceilings_on_the_rate": {"method": "A rough ceiling, as no path was searched: the equilibrium constant, times the rate at which the two products would rejoin if every collision of hard spheres 5 Å across did so, and at most kT/h. A barrier to rejoining, a change of spin or the need to line up makes the real rate lower, perhaps by powers of ten. It's the forward rate alone, in the high-pressure limit, so a small molecule at a reactor's pressure can be far slower, and a surface far faster. The rates aren't checked against measurements, and an error of 10 kJ/mol changes one 8-fold at 300 °C. The methods share their entropies, whose error can be tenfold too, and isn't in the spread.", "200 °C": {"log10_of_the_rate_per_s": {"ωB97M-V": -38.4, "PBE0-D3(BJ)": -36.9, "r²SCAN-D4": -37.8, "ωB97M(2)": -38.7, "CCSD(T)": -38.6}, "spread_across_methods_in_powers_of_ten": 1.8, "in_ωB97M-V": {"set_by": "the products' parting", "ΔH_kJ_per_mol": 507, "log10_of_the_prefactor_of_exp(−ΔH/RT)_per_s": 17.6}}, "300 °C": {"log10_of_the_rate_per_s": {"ωB97M-V": -28.7, "PBE0-D3(BJ)": -27.4, "r²SCAN-D4": -28.2, "ωB97M(2)": -28.9, "CCSD(T)": -28.8}, "spread_across_methods_in_powers_of_ten": 1.5, "in_ωB97M-V": {"set_by": "the products' parting", "ΔH_kJ_per_mol": 507, "log10_of_the_prefactor_of_exp(−ΔH/RT)_per_s": 17.6}}, "400 °C": {"log10_of_the_rate_per_s": {"ωB97M-V": -21.8, "PBE0-D3(BJ)": -20.7, "r²SCAN-D4": -21.4, "ωB97M(2)": -22.0, "CCSD(T)": -22.0}, "spread_across_methods_in_powers_of_ten": 1.3, "in_ωB97M-V": {"set_by": "the products' parting", "ΔH_kJ_per_mol": 507, "log10_of_the_prefactor_of_exp(−ΔH/RT)_per_s": 17.5}}}, "species": [{"species": "SnMe2F2", "name": "difluorodimethyltin", "formula": "C2H6F2Sn", "spin": "singlet", "starts_relaxed": {"by the learned potential": 16, "by DFT, until clearly higher": 1}, "in_PBE0-D3(BJ)": {"bonds_to_the_centre": [{"ligand": "Me", "count": 2, "distances_Å": {"Sn–C": 2.115}, "bond_order": 0.87, "relaxed_force_constant_N_per_m": 229, "ligand's_intrinsic_charge_e": -0.24}, {"ligand": "F", "count": 2, "distances_Å": {"Sn–F": 1.925}, "bond_order": 0.59, "relaxed_force_constant_N_per_m": 357, "ligand's_intrinsic_charge_e": -0.61}], "angles_degrees": {"C–Sn–C": [127], "C–Sn–F": [106], "F–Sn–F": [103]}, "centre's_charge_e": {"intrinsic": 1.72, "Bader": 2.08}, "dipole_moment_D": 4.33, "highest_filled_level_eV": -8.74, "orbital_gap_eV": 7.82, "zero_point_energy_kJ_per_mol": 199.6, "entropy_at_298_K_J_per_mol_K": 381, "strongest_harmonic_infrared_bands_[cm⁻¹,km/mol]": [[177, 53], [570, 27], [611, 178], [742, 31], [795, 89]], "atoms_Å": "Sn 0.000 0.000 0.000; C -1.572 -0.417 -1.353; H -2.524 -0.104 -0.928; H -1.585 -1.492 -1.528; H -1.399 0.104 -2.293; C 0.603 1.893 0.729; H 0.908 2.533 -0.098; H 1.446 1.737 1.400; H -0.217 2.358 1.273; F -0.336 -1.087 1.552; F 1.578 -0.807 -0.750"}}, {"species": "SnMe2F", "name": "fluorodimethyltin", "formula": "C2H6FSn", "spin": "doublet", "⟨S²⟩_in_ωB97M-V": 0.753, "starts_relaxed": {"by the learned potential": 16, "by DFT, until clearly higher": 1}, "in_PBE0-D3(BJ)": {"bonds_to_the_centre": [{"ligand": "Me", "count": 2, "distances_Å": {"Sn–C": 2.159}, "bond_order": 0.9, "relaxed_force_constant_N_per_m": 188, "ligand's_intrinsic_charge_e": -0.25}, {"ligand": "F", "count": 1, "distances_Å": {"Sn–F": 1.949}, "bond_order": 0.61, "relaxed_force_constant_N_per_m": 320, "ligand's_intrinsic_charge_e": -0.62}], "angles_degrees": {"C–Sn–C": [113], "C–Sn–F": [101]}, "centre's_charge_e": {"intrinsic": 1.12, "Bader": 1.4}, "centre's_intrinsic_spin_population": 0.72, "dipole_moment_D": 3.12, "highest_filled_level_eV": -6.04, "orbital_gap_eV": 2.94, "zero_point_energy_kJ_per_mol": 191.0, "entropy_at_298_K_J_per_mol_K": 366, "strongest_harmonic_infrared_bands_[cm⁻¹,km/mol]": [[152, 16], [513, 30], [576, 92], [734, 26], [779, 37]], "atoms_Å": "Sn 0.000 0.000 0.000; C -1.422 -0.075 -1.623; H -1.836 -1.077 -1.712; H -0.941 0.212 -2.557; H -2.217 0.631 -1.377; C 0.752 1.990 0.372; H 1.344 2.336 -0.474; H 1.360 1.991 1.274; H -0.115 2.638 0.513; F -1.163 -0.269 1.541"}}, {"species": "F", "name": "fluorine atom", "formula": "F", "smiles": "[F]", "spin": "doublet", "⟨S²⟩_in_ωB97M-V": 0.752}], "run_times": ["search over shapes, conformers and spins, with the learned potential OrbMol-v2, 2 runs (10 to 11 atoms): 25 to 37 s each on 4 vCPUs (AMD EPYC).", "PBE0-D3(BJ) relaxations and vibrations, in the DFT code, 3 runs (1 to 11 atoms): 4 to 133 s each on 4 vCPUs (AMD EPYC).", "single points in four functionals, with PBE0's charges and bond orders, in the DFT code, 3 runs (1 to 11 atoms): 3 to 94 s each on 4 vCPUs (AMD EPYC).", "PBE0 single points without and with spin–orbit coupling, in the DFT code, 3 runs (2 to 11 atoms): 3 to 39 s each on 4 vCPUs (AMD EPYC).", "CCSD(T) in a triple-zeta basis, and MP2 in a quadruple-zeta one, in the DFT code, 2 runs (10 to 11 atoms): 42 to 70 s each on 16 vCPUs (AMD EPYC).", "CCSD(T) in a triple-zeta basis, and MP2 in a quadruple-zeta one, in the DFT code (1 atoms): 4 s on 4 vCPUs (AMD EPYC).", "PBE0-D3(BJ) single points of the two unrelaxed fragments, in the DFT code (10 atoms): 8 s on 4 vCPUs (AMD EPYC)."]}